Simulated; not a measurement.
{"formula": "AgMnIrO6", "space_group": "P-31c", "property": "magnetic moments under pressure", "method": {"name": "r²SCAN, from cells of slightly less and more volume with the shape and atoms relaxed, at 0 K", "program": "dft", "known_error": "In our tests of r²SCAN on three strongly magnetic metals, the net moment's fall with pressure was within 12% of the measured one in two of them, but three times too small in YFe₂, and in 29 crystals whose d ln m/d ln V was 1 or more, another meta-GGA found no magnetic order in half, and typically differed by a factor of two in the rest."}, "notes": ["The values leave out spin–orbit coupling.", "The remaining notes are on the crystal's structure and ground state.", "Without a U, r²SCAN can turn an insulating oxide or halide with moments into a metal.", "The magnetic orders were compared without spin–orbit coupling, which is strong on Ir, and can change which is lowest.", "r²SCAN can give a metal moments that are too large, or that the real one lacks, and can choose the wrong order."], "caution": "The crystal's structure or ground state is in some doubt; see the notes after the results.", "structure": {"cell": {"a": 5.036, "c": 9.296}, "sites": [["Ag", "2b", 0, 0, 0], ["Mn", "2c", "1/3", "2/3", 0.25], ["Ir", "2d", "2/3", "1/3", 0.25], ["O", "12i", 0.0045, 0.3756, 0.1381]], "relaxed_in": "r²SCAN", "starting_structure": "a calculated one from the Alexandria database"}, "values": {"log_moment_slope_with_log_volume": 0.52, "hydrostatic_bulk_modulus_GPa": 91.3}, "ground_state": {"method": "r²SCAN", "program": "dft", "energy_above_hull_meV_per_atom": 50, "magnetic_order": "ferrimagnetic", "kind_of_order_is_decided_in_this_method": false}, "notes_on_the_results": {"notes": ["With 2% less and more volume (steps of 0.02 in ln V), and the shape and atoms relaxed, in the same magnetic order, the pressure changes by +1.96 and −1.70 GPa, which is a bulk modulus of 91.3 GPa. Each 1% of volume changes a by 0.12% and c by 0.76%.", "The integral of the spin density's size, which is 0.51 μB per atom, changes by −1.11% when squeezed and by +0.98% when stretched, so d ln m/d ln V is 0.52. The net moment changes by +0.011 and −0.003 μB per formula unit.", "The remaining notes are on the crystal's structure and ground state.", "The magnetic order is undecided, since the lowest states are too close to rank with confidence.", "The Ir ions lie on a symmetry axis and, by a rough count from the net moment, may have their d level partly filled. Uniform strains that split it led to no clearly lower state, but no run started from a Jahn–Teller distortion that alternates from ion to ion. So r²SCAN could have missed a gap that needs such a distortion, or an order of the orbitals or charges."]}, "run_times": {"this_property": ["r²SCAN relaxation in a fixed cell, 5 runs (18 atoms, 600 k-points, spin-polarised): from 16 s (1 step) to 42 s (4 steps) on 16 vCPUs (AMD EPYC), summing to 2.6 min."]}}